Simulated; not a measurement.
{"material": "amorphous Al₀.₅Hf₀.₅O₁.₅N₀.₁₇ on GaN", "family": "amorphous insulators on GaN and silicon carbide", "design": {"channel": "GaN", "host": "Al", "guest": "Hf", "share": 0.5, "nitrogen": 0.1}, "what": "band alignment of amorphous Al₀.₅Hf₀.₅O₁.₅N₀.₁₇ on GaN(0001)", "method": "The line-up is the mean of 10 stacks in r²SCAN, and the insulator's edges are the median of 6 vibrating cells in dielectric-dependent PBE0. All were quenched with the learned potential PET-MAD. The channel's edges are HSE06's, with spin–orbit coupling. The code is our DFT code, but for the channel's lattice and spin–orbit shift and the permittivity, which are VASP's. The interfaces are abrupt, with no interlayer. A stack has a gap if r²SCAN gives it over 0.3 eV at its one k-point. The others are averaged in, and the barriers are unsound if they are the majority. The optical permittivity is from r²SCAN in VASP.", "check_against_measurements": {"summary": "Barriers for holes were compared with 18 photoemission values from three groups, mostly of simple oxides on GaN. A change of insulator within one group's values was 0.63 eV off, against 1.03 eV for predicting no change, but among the metal oxides alone it was hardly better than predicting no change. Barriers for electrons failed the same check (1.6 eV off, no better than no change), and oxynitrides, the interface's own dipole and the other properties are unchecked.", "properties": {"barrier for holes": {"bar": "missed, with an error in a change of 0.63 eV, where 0.5 was allowed and predicting no change gives 1.03", "least_change_taken_as_resolved": "0.65 eV"}}, "failed": {"barrier for electrons": "an error in a change of 1.63 eV, against a bar of 0.50 and 1.60 for predicting no change"}}, "known_limit": "Against 12 measured cases on GaN and SiC, ten of this method's conduction edges were within about 0.8 eV, as often high as low. MgO's was about 3 eV too low, and that of an oxide of Al and Ti 1.5 eV too high. So a change in the barrier for electrons between insulators was no better than predicting none.", "caveats": ["By our own rule, a cell is partly crystallised if its cations' strongest Bragg peak is over half a perfect crystal's. Glassy ones have 0.15 to 0.4 of it, and some lie between.", "The hybrid's gaps of these glasses can miss those of real films by about 2 eV either way. Silica's is 9.9 eV against a measured 8.9 (Afanas'ev and Stesmans, 2000), and MgO's barriers on GaN are 2.3 eV for holes and 0.1 for electrons, against a measured 1.2 and 2.8 (Supardan and colleagues, 2019)."], "against_photoemission": "This very pair wasn't compared. In the check's Al₂O₃ on GaN, the insulator's conduction edge over the channel's valence edge is 0.13 eV above the median of 3 series of measurements (whose values span 0.8 eV), and the barrier for holes is within 0.1 eV of the median of 2 series of measurements (whose values span 0.8 eV). In the check's Al₀.₆₄Ti₀.₃₆O₁.₆₈ on GaN, the insulator's conduction edge over the channel's valence edge is 1.55 eV above one group's measured value, and the barrier for holes is 0.66 eV above one group's measured value. In the check's HfO₂ on GaN, the barrier for holes is 0.31 eV above the median of 2 series of measurements (whose values span 1.3 eV). Nitrogen moves the valence edge, and this design may miss by another amount.", "percent_of_stacks_with_a_gap": 100.0, "channel_gap_ev": 3.154, "values": {"electron_barrier_ev": 2.124, "hole_barrier_ev": 0.468, "insulator_gap_ev": 5.746, "density_g_cm3": 6.534, "optical_permittivity": 3.666}, "standard_errors_of_sampling": {"electron_barrier_ev": 0.089, "hole_barrier_ev": 0.124, "insulator_gap_ev": 0.115, "density_g_cm3": 0.053, "optical_permittivity": 0.03}, "partly_crystallised_but_counted_with_the_rest": {"stacks": "0 of 10", "cells_of_the_glass": "0 of 6"}, "definitions": "The barrier for holes is the channel's valence edge less the insulator's, and that for electrons is the insulator's conduction edge less the channel's. By our own rule, the glass's valence edge passes over one filled level for every 20 anions, which in oxides usually puts it 0.2 to 0.7 eV under the highest, and with nitrogen can put it further. Its conduction edge passes over up to as many empty levels that are spread over fewer than ten atoms.", "run_times": ["r²SCAN and HSE06 on the channel's crystal in our DFT code (4 atoms): 11 s on 16 vCPUs (Intel Xeon).", "melt, quench and vibrations of the glass with PET-MAD, 6 runs (112 atoms): 1,191 to 1,265 s each on 4 vCPUs (Intel Xeon).", "r²SCAN relaxation of the glass in our DFT code, 6 runs (112 atoms): 150 to 450 s each on 16 vCPUs (AMD EPYC).", "levels of the glass in our DFT code, once with HSE06 and twice with dielectric-dependent PBE0, 6 runs (112 atoms): 351 to 1,227 s each on 16 vCPUs (AMD EPYC, Intel Xeon).", "melt and quench of the insulator on the channel with PET-MAD, 10 runs (294 atoms): 989 to 1,937 s each on 16 vCPUs (AMD EPYC, Intel Xeon).", "r²SCAN relaxation of the stack in our DFT code, 10 runs (384 atoms): 434 to 1,218 s each on 16 vCPUs (AMD EPYC, Intel Xeon)."]}